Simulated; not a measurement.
{"formula": "WCr7", "space_group": "R-3m", "property": "plasma frequency and Fermi velocity", "method": {"name": "r²SCAN", "program": "The DFT code and BoltzTraP2 26.3.1", "known_error": "In our tests on 28 metals, its plasma frequencies missed the measured ones by 13% in the median and were mostly too high, most of all in the magnets Fe and FeSn, at 1.7 and 2.6 times the measured."}, "notes": ["These are the figures of the magnetic order that is given, and can change much with that order.", "The remaining notes are on the crystal's structure and ground state.", "r²SCAN puts the magnetic metals Cr, Fe and Co too low in energy beside many of their compounds, so one that has been made can seem unstable, most of all where that element is among its competing phases.", "The magnetic orders were compared without spin–orbit coupling, which is strong on W, and can change which is lowest.", "r²SCAN can give a metal moments that are too large, or that the real one lacks, and can choose the wrong order."], "caution": "Some of these results are doubtful; see the notes after them.", "values": {"plasma_frequency_eV": null, "rms_fermi_velocity_1e5_m_per_s": null, "resistivity_times_mean_free_path_1e-16_ohm_m2": null}, "structure": {"cell": {"a": 8.434, "c": 10.347}, "sites": [["W", "6c", 0, 0, 0.1263], ["Cr", "6c", 0, 0, 0.3766], ["Cr", "18h", 0.166, 0.834, 0.458], ["Cr", "18h", 0.166, 0.834, 0.7078]], "relaxed_in": "r²SCAN", "starting_structure": "a calculated one from the Alexandria database"}, "ground_state": {"method": "r²SCAN", "program": "dft", "energy_above_hull_meV_per_atom": 76, "magnetic_order": "antiferromagnetic"}, "notes_on_the_results": {"notes": ["The sums over the Fermi surface are at 300 K, without spin–orbit coupling. The plasma frequency is Drude's, unscreened. All electrons are taken to have one mean free path λ, which isn't calculated. Correlations that make electrons heavier are left out. The figures below failed a check, so they are only a guide, and aren't given as values.", "The plasma frequency is 1.98 eV in the ab plane and 1.90 along c, with a root mean square of 1.95. The root-mean-square velocity is 3.68 × 10⁵ m/s. On their own k-mesh, these sums have 0.14 states per eV and atom at the Fermi level.", "The resistivity times λ is 52.1 × 10⁻¹⁶ Ω m² in the ab plane and 54.2 along c, with a harmonic mean of 52.8.", "These figures aren't quite converged: between the two densest k-meshes that were used, the lowest, the middle and the highest plasma frequency differ by 0.06, 0.09 and 0.09 eV, and their root mean square by 4%.", "These figures fail our check of the slopes at some points, where the interpolated ones are about 9% too shallow."]}, "run_times": {"this_property": ["r²SCAN single point with band energies, 62 runs (16 atoms, 500 k-points, spin-polarised): from 52 s (bands at 125 k-points) to 3.2 min (bands at 320 k-points) on 16 vCPUs, summing to 2.1 h.", "BoltzTraP2, band interpolation and Boltzmann transport, 5 runs (16 atoms, 20 bands): from 3 s (58 irreducible k-points) to 29 s (2,036 irreducible k-points) on 4 vCPUs (AMD EPYC), summing to 46 s.", "BoltzTraP2, band interpolation and Boltzmann transport, 2 runs (16 atoms, 20 bands): 2.4 min (6,001 irreducible k-points) and 11 min (12,362 irreducible k-points) on 32 vCPUs (Intel Xeon).", "Together these used 41 vCPU-hours."]}}